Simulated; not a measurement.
{"formula": "Rb2KNpF8", "space_group": "I-4m2", "property": "Mössbauer parameters", "of": {"nucleus": "237Np"}, "method": {"name": "r²SCAN", "program": "dft", "known_error": "In our tests its isomer shifts missed 6 measured ones by 6 mm/s on average, of a range of 92."}, "notes": ["The parameters are for atoms at rest. They are calculated with harder PAW data than usual. Velocities are for the γ ray of 59.54 keV. They are calculated without the U, on the structure and in the magnetic order that r²SCAN+U gave. The coupling is eQVzz, for the ground level's tabulated quadrupole moment Q of +3886 mb (Stone, IAEA, INDC(NDS)-0833, 2021).", "The isomer shift is against NpAl₂, from the density at the nucleus by a straight line that is fitted to the measured shifts of 6 sites. So few sites, of which only one is in a metal, make the known error itself unsure. The one of Np(VI) was missed by 16 mm/s when it was left out of the fit. We haven't compared this nucleus's calculated couplings with measured ones.", "Spin–orbit coupling is left out, which can move the gradients at and beside Np. In our tests it moved some heavy elements' by next to nothing, and Bi's in Bi₂Se₃ by over half.", "The gradients are those of the magnetic state, whose order, uneven filling of the orbitals or slight distortion can give a site a gradient or an asymmetry that the structure's symmetry forbids.", "The remaining notes are on the crystal's structure and ground state.", "The ground state's moments on neptunium are the spins alone, without the orbital moments that spin–orbit coupling brings. The real moments on neptunium, and their order, may be quite different, or they may vanish.", "With spin–orbit coupling a gap in r²SCAN+U is usually too narrow, so it needn't be nearer the real one than the gap without.", "r²SCAN+U can choose the wrong magnetic order, or give one to a crystal that really has none."], "caution": "The crystal's structure or ground state is in some doubt; see the notes after the results.", "structure": {"cell": {"a": 6.122, "c": 11.81}, "sites": [["Rb", "2a", 0, 0, 0], ["Rb", "2c", 0, 0.5, 0.25], ["K", "2b", 0, 0, 0.5], ["Np", "2d", 0, 0.5, 0.75], ["F", "16j", 0.2039, 0.2914, 0.6424]], "relaxed_in": "r²SCAN+U (U = 1 eV on Np)", "starting_structure": "a calculated one from the Alexandria database"}, "values": {"sites": {"Np": {"isomer_shift_mm_per_s": -35, "quadrupole_coupling_mm_per_s": null}}}, "ground_state": {"method": "r²SCAN+U", "program": "dft", "energy_above_hull_meV_per_atom": 3, "magnetic_order": "ferromagnetic", "kind_of_order_is_decided_in_this_method": false}, "notes_on_the_results": {"notes": ["At Np the calculation gives a quadrupole coupling eQVzz of −37.53 mm/s, from Vzz = −19.2 at right angles to c and η = 0.01, with Vzz in 10²¹ V/m².", "No quadrupole coupling is given as a value, since the f shell may be partly filled, and this calculation can't be relied on for which of its orbitals are filled.", "No hyperfine field is given, since at Np it usually comes mostly from the 5f electrons' orbital moment, which needs spin–orbit coupling.", "The remaining notes are on the crystal's structure and ground state.", "The magnetic order is undecided, since the lowest states are too close to rank with confidence.", "The electrons with a U may settle in several states, and this is the lowest that a search found in this cell."]}, "run_times": {"this_property": ["r²SCAN single point (12 atoms, 48 k-points, spin-polarised): 68 s on 4 vCPUs (Intel Xeon).", "r²SCAN single point (12 atoms, 200 k-points, spin-polarised): 39 s on 16 vCPUs (Intel Xeon).", "r²SCAN single point with electric field gradients (12 atoms, 200 k-points, spin-polarised, 800 eV cutoff): 61 s on 16 vCPUs (Intel Xeon).", "Together these used 31 vCPU-minutes."]}}